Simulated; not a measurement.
{"formula": "BiOCl", "space_group": "P4/nmm", "property": "the optical frequencies, with the atoms that move in each", "method": {"name": "lattice dynamics at Γ, starting from the crystal as relaxed in SCAN", "program": "VASP 6.6.1", "run_in": "SCAN", "as_run": ["VASP calculated the vibrations at Γ from displacements in SCAN, for the relaxed crystal."], "in_general": "The harmonic frequencies at the zone centre of the primitive cell are calculated in the ground state's own method and magnetic order, for a metal or an insulator. They leave out the longitudinal shift, anharmonicity and the rest of the zone, so they can't show that a crystal is stable. Against 15 or more crystals' measurements, r²SCAN's and HSE06's highest frequency was typically 2 or 3% off, more if soft. Our DFT code gives the force constants, or VASP the forces on displaced atoms, from which our own scripts take them. The scripts impose the crystal's symmetry and the acoustic sum rule, and find the modes."}, "notes": ["VASP calculated the vibrations at Γ from displacements in SCAN, for the relaxed crystal."], "structure": {"origin_choice": 2, "cell": {"a": 3.89, "c": 7.512}, "sites": [["Bi", "2c", 0.25, 0.25, 0.1677], ["O", "2a", 0.75, 0.25, 0], ["Cl", "2c", 0.25, 0.25, 0.6527]], "relaxed_in": "SCAN", "starting_structure": "a measured one from the Crystallography Open Database"}, "values": {"lowest_optical_vibration_at_Γ_in_cm⁻¹": 69, "highest_vibration_at_Γ_without_the_longitudinal_shift_in_cm⁻¹": 482}, "notes_on_the_results": {"notes": ["Optical vibrations at Γ in cm⁻¹, each with the element that has the largest share of its kinetic energy: 69 (×2, 100% Bi), 83 (×2, 80% Cl), 132 (84% Cl), 139 (×2, 100% Cl), 144 (73% Bi), 198 (73% Cl), 288 (×2, 91% O), 398 (100% O), 446 (×2, 100% O), 482 (94% O). In a polar crystal these are the transverse frequencies.", "Each element's frequency in cm⁻¹, if one of its atoms moved in every primitive cell, all in step, with the other atoms held, as a root mean square over sites and directions: Bi 96, O 392 and Cl 138. That leaves out the forces between an atom and its own copies, the nearest 3.9 Å away, so an atom that moved alone could be far faster. The root mean square of all the frequencies at Γ, with the three acoustic ones as zero, is 246 cm⁻¹."]}, "run_times": {"this_calculation": ["VASP, SCAN forces in one displaced cell for Γ phonons, 12 runs (6 atoms, 72 k-points): 27 to 46 s each on 16 vCPUs (AMD EPYC), summing to 7.2 min."]}}